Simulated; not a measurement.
{"formula": "AgNO3", "space_group": "R3c", "property": "surface energy and band edges", "of": {"face": "(1 0 -1 10)", "terminations": ["O, with N at 0.40 Å beneath it as cut", "AgO, with O at 0.25 Å beneath it as cut"]}, "method": {"name": "r²SCAN on a slab", "program": "dft"}, "notes": ["The cut breaks 12.2 Ag–O (2.41 to 2.55 Å) bonds per nm², for the two new faces together.", "The slab's two sides differ, so its energy and stress are their means, and any pair of numbers is in the order of the terminations.", "The slab is bare and stoichiometric. A learned potential (PET-OMat) chose its cut.", "The remaining notes are on the crystal's structure and ground state.", "r²SCAN puts Cu's and Ag's filled d levels too high, so such a compound's gap is typically 0.8 to 1.5 eV too narrow, and can close."], "caution": "Some of these results are doubtful; see the notes after them.", "values": {"mean_surface_energy_J_per_m2": null, "ionisation_energy_eV": null, "electron_affinity_eV": null}, "structure": {"cell": {"a": 5.155, "c": 16.388}, "sites": [["Ag", "6a", 0, 0, 0], ["N", "6a", 0, 0, 0.2246], ["O", "18b", 0.1263, 0.3981, 0.3907]], "relaxed_in": "r²SCAN", "starting_structure": "a calculated one from the Materials Project", "slab": {"atoms": 110, "thickness_A": 16.9, "surface_cell": {"a": 5.16, "b": 15.85, "gamma": 90.0}}}, "ground_state": {"method": "r²SCAN", "program": "dft", "energy_above_hull_meV_per_atom": 0, "magnetic_order": "none"}, "notes_on_the_results": {"notes": ["As cut, the slab has an electric field inside, from a polar cut or from charge that passes between its sides, and it wasn't relaxed. Another termination of this face needn't have one. Such a field tilts a slab's levels, and makes its energy depend on its thickness. So its figures are unreliable, and none is given as a value."], "on_the_method": {"known_error": "None applies, since it gives no value."}}, "run_times": {"this_property": ["The learned potential PET-OMat, first guess at the structure, which DFT may not use (10 atoms): 11 s on 4 vCPUs (Intel Xeon).", "The learned potential PET-OMat, screening and relaxations of candidate slabs, 6 runs (at most 128 atoms): from 95 s (1 face) to 11 min (13 faces) on 16 vCPUs, summing to 26 min.", "r²SCAN single point, 19 runs: from 14 s (50 atoms, 4 k-points, cell with vacuum) to 18 min (180 atoms, 30 k-points, cell with vacuum) on 16 vCPUs (AMD EPYC), summing to 56 min.", "r²SCAN single point, 7 runs: from 10 s (10 atoms, 96 k-points) to 32 s (20 atoms, 72 k-points) on 4 vCPUs (AMD EPYC), summing to 1.9 min.", "r²SCAN relaxation in a fixed cell, 2 runs (6 k-points, cell with vacuum): 54 s (50 atoms, 9 steps) and 77 s (70 atoms, 11 steps) on 16 vCPUs (AMD EPYC).", "r²SCAN single point with band energies (70 atoms, 12 k-points, bands at 20 k-points, cell with vacuum): 82 s on 16 vCPUs (AMD EPYC).", "r²SCAN single point with band energies, 2 runs (10 atoms, bands at 1 k-point): 6 s (108 k-points) and 6 s (4×4×4 k-mesh) on 4 vCPUs (AMD EPYC).", "HSE06 single point with band energies (10 atoms, 108 k-points, bands at 1 k-point): 25 s on 16 vCPUs (AMD EPYC).", "HSE06 single point (50 atoms, 4 k-points, cell with vacuum): 17 min on 16 vCPUs (AMD EPYC).", "Together these used 28 vCPU-hours.", "These runs were for 8 cuts of its faces together."]}}